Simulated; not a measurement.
{"formula": "Sr6P2NCl3", "space_group": "C2/m", "property": "band gap", "method": {"name": "HSE06, without phonons or spin–orbit coupling, but for the values that name the coupling", "program": "dft", "known_error": "In our tests on 150 semiconductors to which it gave 1 to 4 eV, HSE06 missed the measured gap by 0.3 eV on average, and was up to about 1 eV too narrow in ionic ones."}, "notes": ["HSE06's band edges were sought on its k-mesh, at points where the ground state's bands lie at or near their edges, and where its own levels pointed to a narrower gap. So a place that symmetry doesn't fix is usually taken from those bands, and is only rough.", "Coordinates of k are in the reciprocal axes of the conventional cell."], "structure": {"cell": {"a": 7.338, "b": 12.723, "c": 7.444, "beta": 109.15}, "sites": [["Sr", "4i", 0.235, 0, 0.7942], ["Sr", "8j", 0.222, 0.1521, 0.21], ["P", "4g", 0, 0.3326, 0], ["N", "2a", 0, 0, 0], ["Cl", "2d", 0, 0.5, 0.5], ["Cl", "4h", 0, 0.1626, 0.5]], "relaxed_in": "r²SCAN+rVV10", "starting_structure": "a calculated one from the Alexandria database"}, "values": {"band_gap_eV": 2.31, "gap_type": "indirect", "valence_top_at": "near k = (0.67, 0, −0.4)", "conduction_bottom_at": "zone-boundary point k = (0.5, 0.5, −0.5)", "least_direct_gap_eV": 2.38, "least_direct_gap_at": "zone-boundary point k = (0, 1, 0)", "band_gap_with_spin_orbit_eV": 2.31}, "ground_state": {"method": "r²SCAN+rVV10", "program": "dft", "energy_above_hull_meV_per_atom": 38, "band_gap_eV": 1.79, "magnetic_order": "none"}, "notes_on_the_results": {"notes": ["Spin–orbit coupling doesn't change the gap in r²SCAN on this structure, and so is taken not to change HSE06's."]}, "run_times": {"this_property": ["HSE06 single point with band energies (12 atoms, 3×3×3 k-mesh, bands at 7 k-points): 20 s on 16 vCPUs (AMD EPYC).", "r²SCAN single point, 2 runs (12 atoms): 18 s (3×3×3 k-mesh) and 28 s (5×5×5 k-mesh) on 4 vCPUs (Intel Xeon).", "r²SCAN single point with band energies (12 atoms, 3×3×3 k-mesh, bands at 78 k-points): 10 s on 16 vCPUs (Intel Xeon).", "r²SCAN single point with band energies, 3 runs (12 atoms, 3×3×3 k-mesh): from 17 s (bands at 25 k-points) to 35 s (bands at 34 k-points) on 4 vCPUs (Intel Xeon), summing to 83 s.", "r²SCAN+SOC single point with band energies (12 atoms, 3×3×3 k-mesh, with a search for the band edges over many further k-points): 19 s on 16 vCPUs (Intel Xeon).", "Together these used 22 vCPU-minutes.", "Of these, the runs added for a study of the band edges with spin–orbit coupling (methods run: r²SCAN, r²SCAN+SOC) used 16 vCPU-minutes.", "A calculation may also rest on runs that weren't added for it."]}}